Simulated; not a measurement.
{"formula": "SrAgP", "space_group": "P6_3/mmc", "property": "core-level binding energy in X-ray photoemission", "of": {"line": "P 2p3/2"}, "method": {"name": "HSE06 without the valence electrons' spin–orbit coupling, with a core electron taken out of one atom in a supercell of 54 atoms, and the valence electrons relaxed (ΔSCF)", "program": "dft", "known_error": "In our tests without moments, this calculation in HSE06 missed 25 measured lines of B to Ti by 0.45 eV on average, mostly on the low side."}, "notes": ["The hole leaves the supercell charged. The DFT code adds 0.18 eV for its periodic images, with the electrons' permittivity of 8.0 to 12.5 that it gives in r²SCAN.", "Counted from the valence band's top, an energy tells as much of that top as of the atom's charge, and a spectrum that is counted from the Fermi level would lie higher.", "The energies are the calculation's own, with no measured line to set their scale. In the supercell, the DFT code's search for a lower state of the electrons was off. Satellites, vibrations and surfaces are left out."], "values": {"binding_energy_from_the_valence_band_top_eV": 128.42, "counted_from": "the valence band's top"}, "structure": {"cell": {"a": 4.407, "c": 8.318}, "sites": [["Sr", "2a", 0, 0, 0], ["Ag", "2c", "1/3", "2/3", 0.25], ["P", "2d", "1/3", "2/3", 0.75]], "relaxed_in": "r²SCAN", "starting_structure": "a measured one from the Crystallography Open Database"}, "ground_state": {"method": "r²SCAN", "program": "dft", "energy_above_hull_meV_per_atom": 0, "magnetic_order": "none"}, "notes_on_the_results": {"notes": ["The same calculation in plain r²SCAN gives 130.45 eV. Part of that difference is the core's own, and alike in all of the element's crystals.", "The remaining notes are on the crystal's structure and ground state.", "At its size, the gap in r²SCAN is typically 20 to 40% too narrow, by our tests, and can be under half the real one."]}, "run_times": {"this_property": ["HSE06 single point (6 atoms, 54 k-points): 14 s on 16 vCPUs (AMD EPYC).", "r²SCAN DFPT permittivity and Born charges with their ground state (6 atoms, 320 k-points, 600-point non-uniform k-mesh for the field's response in a reduced basis): 1.7 min on 16 vCPUs (AMD EPYC).", "pydefect, image-charge correction: 2 s on 4 vCPUs (AMD EPYC).", "HSE06 ΔSCF core-level binding energy from a ground state and a spin-polarised core-hole run (54 atoms, 6 k-points): 20 min on 32 vCPUs (AMD EPYC).", "r²SCAN single point (6 atoms, 54 k-points): 2 s on 4 vCPUs (AMD EPYC).", "r²SCAN ΔSCF core-level binding energy from a ground state and a spin-polarised core-hole run (54 atoms, 6 k-points): 1.9 min on 16 vCPUs (Intel Xeon).", "Together these used 12 vCPU-hours."]}}